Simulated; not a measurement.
{"formula": "PdAu2Zn", "space_group": "I4/mmm", "property": "Mössbauer parameters", "of": {"nucleus": "197Au"}, "method": {"name": "r²SCAN", "program": "dft", "known_error": "Those of linear gold(I) were 11 to 38% too small, and those of square-planar gold(III) up to 1.9 mm/s off, most of all where the measured one is near zero."}, "notes": ["Spin–orbit coupling is left out, which can move the gradients at and beside Au. In our tests it moved some heavy elements' by next to nothing, and Bi's in Bi₂Se₃ by over half."], "values": {"sites": {"Au1": {"isomer_shift_mm_per_s": null, "quadrupole_splitting_mm_per_s": 0.67, "Vzz_1e21_V_per_m2": 6.33, "asymmetry": 0, "Vzz_axis": "along c"}, "Au2": {"isomer_shift_mm_per_s": null, "quadrupole_splitting_mm_per_s": -1.13, "Vzz_1e21_V_per_m2": -10.6, "asymmetry": 0, "Vzz_axis": "along c"}}}, "structure": {"cell": {"a": 4.016, "c": 15.811}, "sites": [["Pd", "4c", 0, 0.5, 0], ["Au", "4d", 0, 0.5, 0.25], ["Au", "4e", 0, 0, 0.121], ["Zn", "4e", 0, 0, 0.3862]], "relaxed_in": "r²SCAN", "starting_structure": "a calculated one, made by putting other elements into a structure from the Materials Project or the Crystallography Open Database and relaxing it with the learned potential PET-OMat"}, "ground_state": {"method": "r²SCAN", "program": "dft", "energy_above_hull_meV_per_atom": 52, "magnetic_order": "none"}, "notes_on_the_results": {"notes": ["The parameters are for atoms at rest. Velocities are for the γ ray of 77.3 keV. The splitting has the sign of eQVzz, for the ground level's tabulated quadrupole moment Q of +547 mb (Stone, IAEA, INDC(NDS)-0833, 2021). A site's number counts its element's sites in the structure's order.", "At Au1 the isomer shift comes out as +0.15 mm/s.", "At Au2 the isomer shift comes out as +1.14 mm/s.", "By Löwdin's projections in the DFT code, Au1's d orbitals hold 9.77 electrons, and dxy + dx²−y² − (dxz + dyz)/2 − dz² is −0.01, with z along the axis of Vzz; Au2's d orbitals hold 9.77 electrons, and dxy + dx²−y² − (dxz + dyz)/2 − dz² is +0.01, with z along the axis of Vzz. These counts move charge from anions to cations, so they compare only between sites with like neighbours, and to about 0.03 electron. A positive imbalance makes Vzz more positive, but uneven p orbitals, which aren't counted, often outweigh it.", "The isomer shift is against a source in Pt, from the density at the nucleus by a straight line that is fitted to the measured shifts of 12 sites. It misses those by nearly a fifth of their range, so the shift isn't given as a value.", "The remaining notes are on the crystal's structure and ground state.", "The crystal lies 52 meV per atom above another structure of this formula, one from Alexandria in space group P4/mmm."]}, "run_times": {"this_property": ["r²SCAN single point with electric field gradients (8 atoms, 3,087 k-points): 27 s on 4 vCPUs (Intel Xeon).", "r²SCAN single point with electric field gradients on a coarser k-mesh as a check (8 atoms, 1,600 k-points): 32 s on 4 vCPUs (Intel Xeon).", "r²SCAN single point (8 atoms, 800 k-points): 27 s on 4 vCPUs (AMD EPYC).", "Together these used 5.7 vCPU-minutes."]}}